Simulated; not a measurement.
{"formula": "Nb4FeGa", "space_group": "P4/mcc", "property": "electric field gradients and quadrupole couplings", "method": {"name": "r²SCAN", "program": "dft", "known_error": "In our tests on 74 crystals, none a known magnet or with a U, 83 quadrupole couplings lay typically 10% from the measured ones, but small ones can be far off, and in four salts with nearly degenerate d orbitals Fe's Mössbauer splittings were mostly 1.6 to 3 times too large."}, "notes": ["The gradients are for atoms at rest. Vzz is the tensor's principal value of largest size. A coupling is the size of eQVzz/h, for the isotope's tabulated quadrupole moment Q (Stone, IAEA, INDC(NDS)-0833, 2021).", "The gradients are those of the magnetic state, whose order, uneven filling of the orbitals or slight distortion can give a site a gradient or an asymmetry that the structure's symmetry forbids. Where it makes a site's atoms differ, the largest is given. An NQR line leaves out the hyperfine field of that order, which would split it.", "The remaining notes are on the crystal's structure and ground state.", "r²SCAN puts the magnetic metals Cr, Fe and Co too low in energy beside many of their compounds, so one that has been made can seem unstable, most of all where that element is among its competing phases.", "r²SCAN can give a metal moments that are too large, or that the real one lacks, and can choose the wrong order."], "caution": "Some of these results are doubtful; see the notes after them.", "values": {"sites": {"Nb": {"Vzz_1e21_V_per_m2": 4.8, "asymmetry": 0.36, "isotope": "93Nb", "quadrupole_coupling_size_MHz": 37.1, "highest_NQR_line_MHz": 6.12}, "Fe": {"Vzz_1e21_V_per_m2": 0.5, "asymmetry": 0.0}, "Ga": {"Vzz_1e21_V_per_m2": 5.11, "asymmetry": 0.0, "Vzz_axis": "along c (towards a neighbouring Ga)", "isotope": "69Ga", "quadrupole_coupling_size_MHz": 21.1, "highest_NQR_line_MHz": 10.6}}}, "structure": {"cell": {"a": 6.285, "c": 5.046}, "sites": [["Nb", "8m", 0.148, 0.3339, 0], ["Fe", "2a", 0, 0, 0.25], ["Ga", "2c", 0.5, 0.5, 0.25]], "relaxed_in": "r²SCAN", "starting_structure": "a calculated one from the Alexandria database"}, "ground_state": {"method": "r²SCAN", "program": "dft", "energy_above_hull_meV_per_atom": 83, "magnetic_order": "antiferromagnetic"}, "notes_on_the_results": {"notes": ["By Löwdin's projections, Ga's p orbital along the axis of Vzz holds 0.75 electrons, and the two across it 0.94 each on average. These counts move charge from anions to cations, so they compare only between sites with like neighbours, and to about 0.03 electron. In our tests an imbalance of under 0.2 electron followed the gradient poorly.", "At Nb and Fe, a coarser mesh of k-points may change the gradient by up to a quarter, or by 0.04 × 10²¹ V/m² where it is small."]}, "run_times": {"this_property": ["r²SCAN single point with electric field gradients, 2 runs (24 atoms, spin-polarised): 53 s (250 k-points) and 65 s (450 k-points) on 16 vCPUs (AMD EPYC).", "r²SCAN single point (24 atoms, 250 k-points, spin-polarised): 67 s on 16 vCPUs (AMD EPYC).", "Together these used 49 vCPU-minutes."]}}